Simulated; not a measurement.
{"formula": "LaAuZn", "space_group": "P-6m2", "property": "Bader charges", "method": {"name": "r²SCAN, with Bader's analysis of the density", "program": "our DFT code", "known_error": "In our tests on over 100 crystals, our DFT code's and VASP's mean charges of an element differed by 0.01 e in the median, and by about 0.3 e at most, in perchlorates, where our DFT code's match a calculation with all the electrons."}, "notes": ["A Bader charge is not an oxidation state: in a salt it's usually smaller, and in an alloy it also counts how the atoms share the space.", "Our own script averages the atoms' charges, and gives any maximum of the density on a bond between two like atoms of a non-metal or metalloid to those atoms.", "Electrons between the atoms, as in an electride, count as an atom's unless the density has a maximum there.", "The values leave out spin–orbit coupling."], "caution": "The crystal's structure or ground state is in some doubt; see the notes after the results.", "values": {"mean_charges_e": {"La": 1.53, "Au": -1.31, "Zn": -0.22}, "mean_basin_volumes_Å3": {"La": 22.5, "Au": 28.3, "Zn": 19.3}}, "structure": {"cell": {"a": 4.613, "c": 3.803}, "sites": [["La", "1a", 0, 0, 0], ["Au", "1d", "1/3", "2/3", 0.5], ["Zn", "1f", "2/3", "1/3", 0.5]], "relaxed_in": "r²SCAN", "starting_structure": "a calculated one from the Alexandria database"}, "ground_state": {"method": "r²SCAN", "program": "our DFT code", "energy_above_hull_meV_per_atom": 9, "magnetic_order": "none"}, "notes_on_the_results": {"notes": ["The remaining notes are on the crystal's structure and ground state.", "The crystal lies 9 meV per atom above another structure of this formula, one built by analogy with a form of CeAuZn, in space group Pnma."]}, "run_times": {"this_property": ["Our DFT code, r²SCAN single point with Bader charges (3 atoms, 4,050 k-points): 23 s on 4 vCPUs (AMD EPYC)."]}}